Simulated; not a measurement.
{"formula": "Ba3Al2Si2", "space_group": "Immm", "property": "plasma frequency and Fermi velocity", "method": {"name": "r²SCAN", "program": "The DFT code and BoltzTraP2 26.3.1", "known_error": "In our tests on 28 metals, its plasma frequencies missed the measured ones by 13% in the median and were mostly too high, most of all in the magnets Fe and FeSn, at 1.7 and 2.6 times the measured."}, "notes": ["BoltzTraP2 interpolated the bands from 484 irreducible k-points. The sums over the Fermi surface are at 300 K, without spin–orbit coupling. The plasma frequency is Drude's, unscreened. All electrons are taken to have one mean free path λ, which isn't calculated. Correlations that make electrons heavier are left out."], "caution": "The crystal's structure or ground state is in some doubt; see the notes after the results.", "structure": {"cell": {"a": 4.309, "b": 5.151, "c": 19.964}, "sites": [["Ba", "2a", 0, 0, 0], ["Ba", "4j", 0.5, 0, 0.1845], ["Al", "4i", 0, 0, 0.4348], ["Si", "4j", 0.5, 0, 0.3667]], "relaxed_in": "r²SCAN", "starting_structure": "a measured one from the Crystallography Open Database"}, "values": {"plasma_frequency_eV": 2.1, "rms_fermi_velocity_1e5_m_per_s": 3.69, "resistivity_times_mean_free_path_1e-16_ohm_m2": 42.9, "lowest_plasma_frequency_eV": 0.61, "highest_plasma_frequency_eV": 3.01, "resistivity_times_mean_free_path_along_best_axis_1e-16_ohm_m2": 22.4, "resistivity_times_mean_free_path_along_worst_axis_1e-16_ohm_m2": 441}, "ground_state": {"method": "r²SCAN", "program": "dft", "energy_above_hull_meV_per_atom": 0, "magnetic_order": "none"}, "notes_on_the_results": {"notes": ["The plasma frequency is 3.01 eV along a, 1.96 along b and 0.61 along c, with a root mean square of 2.10.", "The resistivity times λ is 22.4 × 10⁻¹⁶ Ω m² along a, 43.7 along b and 441 along c, with a harmonic mean of 42.9.", "The remaining notes are on the crystal's structure and ground state.", "Its volume ends 6% larger than in the measured structure from which it began, which is beyond the usual error."]}, "run_times": {"this_property": ["r²SCAN single point with band energies (7 atoms, 200 k-points, bands at 73 k-points): 6 s on 4 vCPUs (AMD EPYC).", "r²SCAN single point with band energies, 4 runs (7 atoms, 200 k-points): from 12 s to 19 s (both of those: bands at 320 k-points) on 16 vCPUs (Intel Xeon), summing to 62 s.", "BoltzTraP2, band interpolation and Boltzmann transport, 3 runs (7 atoms, 4 bands): from 2 s (73 irreducible k-points) to 2 s (484 irreducible k-points) on 4 vCPUs (AMD EPYC), summing to 6 s.", "Together these used 17 vCPU-minutes."]}}